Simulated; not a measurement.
{"formula": "CaCd2Sb2", "space_group": "P-3m1", "property": "electric field gradients and quadrupole couplings", "method": {"name": "r²SCAN+rVV10", "program": "dft", "known_error": "These runs use's own PAW data, which differ from the ground state's."}, "notes": ["The gradients are for atoms at rest. Vzz is the tensor's principal value of largest size. A coupling is the size of eQVzz/h, for the isotope's tabulated quadrupole moment Q (Stone, IAEA, INDC(NDS)-0833, 2021).", "Spin–orbit coupling is left out, which can move the gradients at and beside Sb. In our tests it moved some heavy elements' by next to nothing, and Bi's in Bi₂Se₃ by over half.", "The remaining notes are on the crystal's structure and ground state.", "Without spin–orbit coupling, a narrow gap in r²SCAN+rVV10 of a compound of Sb, Te, Hg or Tl can be too wide as well as too narrow.", "With spin–orbit coupling a gap in r²SCAN+rVV10 is usually too narrow, so it needn't be nearer the real one than the gap without."], "structure": {"cell": {"a": 4.656, "c": 7.568}, "sites": [["Ca", "1a", 0, 0, 0], ["Cd", "2d", "1/3", "2/3", 0.3706], ["Sb", "2d", "1/3", "2/3", 0.7633]], "relaxed_in": "r²SCAN+rVV10", "starting_structure": "a measured one from the Crystallography Open Database"}, "values": {"sites": {"Ca": {"Vzz_1e21_V_per_m2": 0.38, "asymmetry": 0.0, "isotope": "43Ca", "quadrupole_coupling_size_MHz": 0.372, "highest_NQR_line_MHz": 0.08}, "Cd": {"Vzz_1e21_V_per_m2": 0.72, "asymmetry": 0.0}, "Sb": {"Vzz_1e21_V_per_m2": 1.23, "asymmetry": 0.0, "Vzz_axis": "along c (towards a neighbouring Cd)", "isotope": "121Sb", "quadrupole_coupling_size_MHz": 16.1, "highest_NQR_line_MHz": 4.83}}}, "ground_state": {"method": "r²SCAN+rVV10", "program": "dft", "energy_above_hull_meV_per_atom": 0, "magnetic_order": "none"}, "notes_on_the_results": {"notes": ["By Löwdin's projections in the DFT code, Sb's p orbital along the axis of Vzz holds 1.50 electrons, and the two across it 1.50 each on average. These counts move charge from anions to cations, so they compare only between sites with like neighbours, and to about 0.03 electron. In our tests an imbalance of under 0.2 electron followed the gradient poorly."]}, "run_times": {"this_property": ["r²SCAN+rVV10 single point with electric field gradients (5 atoms, 3,300 k-points): 54 s on 4 vCPUs (Intel Xeon).", "r²SCAN+rVV10 single point with electric field gradients on a coarser k-mesh as a check (5 atoms, 1,728 k-points): 54 s on 4 vCPUs (Intel Xeon).", "r²SCAN+rVV10 single point (5 atoms, 320 k-points): 7 s on 4 vCPUs (AMD EPYC).", "Together these used 7.7 vCPU-minutes."]}}